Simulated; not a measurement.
{"formula": "Mg5HfIr6", "space_group": "Cmmm", "property": "Mössbauer parameters", "of": {"nucleus": "193Ir"}, "method": {"name": "r²SCAN", "program": "dft", "known_error": "These runs use's own PAW data, which differ from the ground state's."}, "notes": ["Spin–orbit coupling is left out, which can move the gradients at and beside Hf and Ir. In our tests it moved some heavy elements' by next to nothing, and Bi's in Bi₂Se₃ by over half."], "caution": "Some of these results are doubtful; see the notes after them.", "values": {"sites": {"Ir1": {"isomer_shift_mm_per_s": 0.19, "quadrupole_splitting_mm_per_s": -0.76, "Vzz_1e21_V_per_m2": -4.6, "asymmetry": 0.64, "Vzz_axis": "along b"}, "Ir2": {"isomer_shift_mm_per_s": -0.05, "quadrupole_splitting_mm_per_s": 0.81, "Vzz_1e21_V_per_m2": 5.13, "asymmetry": 0.33, "Vzz_axis": "towards a neighbouring Mg"}}, "mean_isomer_shift_mm_per_s": 0.03}, "structure": {"cell": {"a": 4.415, "b": 13.204, "c": 6.239}, "sites": [["Mg", "2a", 0, 0, 0], ["Mg", "4i", 0, 0.3339, 0], ["Mg", "4j", 0, 0.3311, 0.5], ["Hf", "2d", 0, 0, 0.5], ["Ir", "4l", 0, 0.5, 0.2473], ["Ir", "8n", 0, 0.1673, 0.2478]], "relaxed_in": "r²SCAN", "starting_structure": "a calculated one from the Alexandria database"}, "ground_state": {"method": "r²SCAN", "program": "dft", "energy_above_hull_meV_per_atom": 34, "magnetic_order": "none"}, "notes_on_the_results": {"notes": ["The parameters are for atoms at rest. Velocities are for the γ ray of 73 keV. The splitting has the sign of eQVzz, for the ground level's tabulated quadrupole moment Q of +751 mb (Stone, IAEA, INDC(NDS)-0833, 2021). A site's number counts its element's sites in the structure's order.", "At Ir1, a coarser mesh of k-points changes the quadrupole splitting by 0.16 mm/s.", "At Ir2, a coarser mesh of k-points changes the quadrupole splitting by 0.18 mm/s.", "By Löwdin's projections in the DFT code, Ir1's d orbitals hold 8.41 electrons, and dxy + dx²−y² − (dxz + dyz)/2 − dz² is −0.10, with z along the axis of Vzz; Ir2's d orbitals hold 8.48 electrons, and dxy + dx²−y² − (dxz + dyz)/2 − dz² is +0.08, with z along the axis of Vzz. These counts move charge from anions to cations, so they compare only between sites with like neighbours, and to about 0.03 electron. A positive imbalance makes Vzz more positive, but uneven p orbitals, which aren't counted, often outweigh it.", "The isomer shift is against Ir metal, from the density at the nucleus by a straight line that is fitted to the measured shifts of 7 sites. So few sites make the known error itself unsure, and five of them are complex ions, which we calculated in salts of our own choice."]}, "run_times": {"this_property": ["r²SCAN single point with electric field gradients (12 atoms, 1,050 k-points): 91 s on 4 vCPUs (Intel Xeon).", "r²SCAN single point with electric field gradients on a coarser k-mesh as a check (12 atoms, 480 k-points): 66 s on 4 vCPUs (Intel Xeon).", "r²SCAN single point (12 atoms, 480 k-points): 46 s on 4 vCPUs (AMD EPYC).", "Together these used 14 vCPU-minutes."]}}